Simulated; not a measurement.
{"formula": "Mg3Ag", "space_group": "P6_3cm", "property": "plasma frequency and Fermi velocity", "method": {"name": "r²SCAN", "program": "The DFT code and BoltzTraP2 26.3.1", "known_error": "In our tests on 28 metals, its plasma frequencies missed the measured ones by 13% in the median and were mostly too high, most of all in the magnets Fe and FeSn, at 1.7 and 2.6 times the measured."}, "notes": ["BoltzTraP2 interpolated the bands from 4224 irreducible k-points. The sums over the Fermi surface are at 300 K, without spin–orbit coupling. The plasma frequency is Drude's, unscreened. All electrons are taken to have one mean free path λ, which isn't calculated. Correlations that make electrons heavier are left out."], "values": {"plasma_frequency_eV": 5.75, "rms_fermi_velocity_1e5_m_per_s": 9.52, "resistivity_times_mean_free_path_1e-16_ohm_m2": 15.0, "lowest_plasma_frequency_eV": 5.17, "highest_plasma_frequency_eV": 6.01, "resistivity_times_mean_free_path_along_best_axis_1e-16_ohm_m2": 14.2, "resistivity_times_mean_free_path_along_worst_axis_1e-16_ohm_m2": 17.0}, "structure": {"cell": {"a": 8.165, "c": 8.575}, "sites": [["Mg", "2a", 0, 0, 0], ["Mg", "4b", "1/3", "2/3", 0.1322], ["Mg", "6c", 0.2814, 0, 0.2467], ["Mg", "6c", 0.3741, 0, 0.9053], ["Ag", "6c", 0.3289, 0, 0.5754]], "relaxed_in": "r²SCAN", "starting_structure": "a calculated one from the Alexandria database"}, "ground_state": {"method": "r²SCAN", "program": "dft", "energy_above_hull_meV_per_atom": 5, "magnetic_order": "none"}, "notes_on_the_results": {"notes": ["The plasma frequency is 6.01 eV in the ab plane and 5.17 along c, with a root mean square of 5.75. On their own k-mesh, these sums have 0.29 states per eV and atom at the Fermi level.", "The resistivity times λ is 14.2 × 10⁻¹⁶ Ω m² in the ab plane and 17.0 along c, with a harmonic mean of 15.0."]}, "run_times": {"this_property": ["r²SCAN single point with band energies, 18 runs (24 atoms, 5×5×5 k-mesh): from 13 s (bands at 50 k-points) to 5.7 min (bands at 845 k-points) on 16 vCPUs, summing to 42 min.", "BoltzTraP2, band interpolation and Boltzmann transport, 6 runs (24 atoms, 8 bands): from 8 s (28 irreducible k-points) to 31 s (1,632 irreducible k-points) on 4 vCPUs (Intel Xeon), summing to 80 s.", "BoltzTraP2, band interpolation and Boltzmann transport (24 atoms, 8 bands, 4,224 irreducible k-points): 1.7 min on 32 vCPUs (Intel Xeon).", "Together these used 12 vCPU-hours."]}}